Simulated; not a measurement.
{"title": "The residual resistivity of Al (fcc) with Zr on sites of Al, 5.8 for each 100 of all its sites", "composition, at.%": {"Al": 94.2, "Zr": 5.8}, "the perfect crystal": "Al (fcc), Fm-3m (225)", "series": ["The residual resistivity of Al (fcc) with Zr on sites of Al", "The residual resistivity of Al (fcc) with defects, about 6 for each 100 of all the crystal's sites", "The residual resistivity of metals with Zr on sites of the host, about 6 for each 100 of all the crystal's sites"], "method": "The Kubo–Greenwood formula, summed by our own script on the levels and velocities of plane-wave PAW DFT in VASP 6.6.1, in r²SCAN, PBEsol and LDA, all on structures that PBEsol relaxed at 400 eV on 2×2×2 k-points. Each method has one self-consistent run on each cell, on 8 other inequivalent k-points, at 400 eV, with a Gaussian smearing of 0.1 eV and the PBE PAW datasets Al and Zr_sv. The runs have no spin, and no moments were tried. A periodic cell conducts perfectly by itself, so each one's conductivity, as a mean over directions, was summed with an added scattering rate η of 0.1 to 0.5 eV (a Lorentzian's half width), and fitted to 1/(ρ + aη) + cη. The result is the cells' mean ρ, and the extrapolation is our own. The atoms are at rest, so it leaves out phonons, as well as grain boundaries, surfaces, spin–orbit coupling and localisation beyond the cell.", "structures found by": "Three supercells of different shapes each had 208 Al sites. In each, 12 random Al atoms were replaced by Zr. Each cell was shaken and relaxed on the learned potential PET-MAD, and PBEsol then relaxed its atoms and its cell. The disorder is frozen in, and wasn't annealed. We didn't calculate whether the crystal would hold so much, or would hold it in this form, so a real film may instead have other defects, clusters or a second phase.", "our tests": "We compared about 680 of our results with about 3 defects for each 100 sites, in PBEsol, with the dilute limit by another method and program, which they needn't match exactly. In hosts with ample carriers, about 530 defects with no spin gave a median of 0.99 times that limit, with four fifths between 0.78 and 1.22 times, and all between 0.3 and 2.5. Another 70 weak scatterers, whose limit is under 5 µΩ·cm, gave 0.8 to 2.3 times, and 34 that were run with spin 0.2 to 1.9. In semimetals and other hosts with few carriers, 46 gave 0.1 to 3.3 times. That leaves out the cases that we call unresolved and ten whose guests lay in another place, and no larger amount was compared. The functionals share these errors, so their spread is no bound on them.", "lab check": "This method narrowly passed its lab check on crystals. r²SCAN (or PBEsol, for three with moments) was off by a factor of 1.32 on average, where our limit for passing is 1.35, against the measured residual resistivities of 21 crystals with 2 to 26% of vacancies or solutes. It gave 0.6 to 1.3 times the measured value, but 3.5 times for one nitride whose perfect crystal is unstable. It put in the right order all ten pairs that differ only in amount, and whose measured values differ by over 20%. None had interstitials or exchanged atoms, and none was of NiAl, TiN, Ru, Mo, Rh or Ir.", "results": {"r²SCAN": {"the residual resistivity, in µΩ·cm": 35.3, "the same from each cell alone, µΩ·cm": [36.9, 35.2, 33.8], "the same from η of 0.2 to 0.6 eV, µΩ·cm": 36.0, "the same for the perfect crystal, which should give zero, µΩ·cm": 0.0, "states at the Fermi level, per eV and atom": 0.4, "the perfect crystal's states there": 0.41}, "PBEsol": {"the residual resistivity, in µΩ·cm": 33.9, "the same from each cell alone, µΩ·cm": [36.0, 33.6, 32.0], "the same from η of 0.2 to 0.6 eV, µΩ·cm": 34.5, "the same for the perfect crystal, which should give zero, µΩ·cm": 0.1, "states at the Fermi level, per eV and atom": 0.43, "the perfect crystal's states there": 0.43}, "LDA": {"the residual resistivity, in µΩ·cm": 33.5, "the same from each cell alone, µΩ·cm": [35.9, 33.2, 31.6], "the same from η of 0.2 to 0.6 eV, µΩ·cm": 34.2, "the same for the perfect crystal, which should give zero, µΩ·cm": 0.1, "states at the Fermi level, per eV and atom": 0.43, "the perfect crystal's states there": 0.42}}, "the methods' range, as % of their mean": 5, "the resistivity over the number of defects for each 100 of all the sites, µΩ·cm": {"r²SCAN": 6.1, "PBEsol": 5.9, "LDA": 5.8}, "each element's rough share of the states at the Fermi level within the atoms' spheres, in r²SCAN, %": {"Al": 69, "Zr": 31}, "the relaxed cells, in PBEsol": {"density, g/cm³": 3.07, "the perfect crystal's density, g/cm³": 2.76, "swelling over the perfect crystal with as many sites, % by volume (unsure by 0.5 points or more)": 2.3, "the largest principal strain of any cell against the perfect crystal, at equal volumes, % (unsure by up to 2 points)": 0.9, "rms move of the atoms from their sites, Å": 0.06, "shortest and typical distance from an atom of the first element to the nearest of the second, Å": {"Zr–Zr": [2.91, 3.58], "Zr–Al": [2.77, 2.83], "Al–Al": [2.73, 2.81]}}, "the first cell": {"vectors, Å": [[4.079, -10.169, 10.018], [4.059, -8.13, -12.008], [14.245, 6.1, 0.011]], "atoms, Å": [["Al", 18.33, -4.06, -10.02], ["Al", 18.32, -6.09, -8.02], ["Al", 18.34, -8.13, -5.98], ["Al", 16.39, -12.19, -4.01], ["Al", 18.35, -10.16, -3.97], ["Al", 20.34, -8.16, -3.97], ["Al", 16.27, -14.27, -1.96], ["Al", 20.33, -10.17, -1.95], ["Al", 12.2, -6.1, -10.0], ["Al", 14.26, -4.12, -9.94], ["Al", 16.33, -2.06, -9.99], ["Al", 10.19, -10.2, -8.0], ["Al", 12.27, -8.12, -8.01], ["Al", 14.29, -6.09, -8.0], ["Al", 16.32, -4.07, -7.99], ["Al", 10.13, -12.22, -6.0], ["Al", 12.21, -10.16, -5.97], ["Al", 14.27, -8.1, -6.0], ["Al", 16.31, -6.1, -6.01], ["Al", 18.28, -4.06, -5.98], ["Al", 10.15, -14.22, -4.01], ["Al", 12.13, -12.18, -3.87], ["Al", 14.3, -10.03, -3.97], ["Al", 16.32, -8.11, -3.99], ["Al", 18.3, -6.1, -3.98], ["Al", 10.2, -16.28, -2.01], ["Al", 12.21, -14.35, -2.02], ["Al", 14.35, -12.18, -2.14], ["Al", 16.32, -10.12, -1.95], ["Al", 18.3, -8.09, -1.98], ["Al", 16.3, -12.23, 0.1], ["Al", 18.3, -10.14, 0.03], ["Al", 20.32, -8.13, 0.0], ["Al", 6.12, -8.14, -10.01], ["Al", 8.15, -6.18, -10.02], ["Al", 10.18, -4.08, -10.0], ["Al", 6.08, -10.17, -7.99], ["Al", 8.12, -8.18, -8.02], ["Al", 10.19, -6.1, -8.09], ["Al", 12.28, -4.05, -7.94], ["Al", 14.31, -2.01, -7.98], ["Al", 16.28, 0.0, -8.01], ["Al", 6.07, -12.2, -6.0], ["Al", 8.16, -10.16, -6.01], ["Al", 12.28, -6.06, -6.02], ["Al", 14.29, -4.03, -5.98], ["Al", 16.28, -2.02, -5.96], ["Al", 8.11, -12.2, -4.02], ["Al", 10.2, -10.14, -4.01], ["Al", 12.24, -8.07, -3.99], ["Al", 14.26, -6.1, -4.01], ["Al", 16.28, -4.1, -4.0], ["Al", 8.11, -14.23, -2.01], ["Al", 10.07, -12.18, -2.02], ["Al", 12.19, -10.01, -1.99], ["Al", 14.23, -8.08, -1.96], ["Al", 16.27, -6.09, -2.02], ["Al", 18.29, -4.07, -1.98], ["Al", 8.15, -16.27, -0.01], ["Al", 10.14, -14.24, -0.05], ["Al", 14.28, -10.13, 0.01], ["Al", 18.32, -6.07, 0.03], ["Al", 16.29, -10.16, 2.06], ["Al", 18.31, -8.14, 2.07], ["Al", 4.07, -8.13, -7.99], ["Al", 6.08, -6.14, -8.0], ["Al", 6.08, -8.12, -6.0], ["Al", 8.1, -6.15, -6.0], ["Al", 10.22, -4.19, -5.96], ["Al", 12.29, -2.0, -5.94], ["Al", 14.24, 0.03, -5.96], ["Al", 8.18, -8.16, -4.01], ["Al", 10.18, -6.12, -3.95], ["Al", 12.23, -4.05, -3.95], ["Al", 14.25, -2.03, -3.96], ["Al", 6.08, -12.21, -1.99], ["Al", 8.14, -10.19, -1.99], ["Al", 10.16, -8.14, -1.97], ["Al", 12.19, -6.1, -1.98], ["Al", 14.25, -4.07, -1.99], ["Al", 16.29, -2.12, -2.0], ["Al", 8.08, -12.2, 0.02], ["Al", 10.14, -10.15, -0.01], ["Al", 12.19, -8.07, 0.06], ["Al", 14.21, -6.04, 0.04], ["Al", 16.28, -4.09, 0.02], ["Al", 8.1, -14.24, 1.99], ["Al", 10.14, -12.18, 1.96], ["Al", 12.2, -10.13, 1.97], ["Al", 14.19, -8.07, 2.05], ["Al", 16.27, -6.08, 2.09], ["Al", 18.3, -4.04, 2.03], ["Al", 14.23, -10.07, 4.05], ["Al", 16.26, -8.12, 4.07], ["Al", 18.32, -6.09, 4.06], ["Al", 4.04, -6.08, -6.0], ["Al", 6.01, -4.08, -5.99], ["Al", 8.04, -1.98, -5.93], ["Al", 4.05, -8.14, -4.0], ["Al", 6.14, -6.12, -4.01], ["Al", 8.16, -4.16, -4.05], ["Al", 10.22, -2.04, -4.06], ["Al", 12.17, 0.02, -3.96], ["Al", 14.2, 2.06, -3.96], ["Al", 6.12, -8.12, -1.99], ["Al", 8.18, -6.14, -2.0], ["Al", 10.18, -4.07, -2.02], ["Al", 12.21, -2.03, -1.98], ["Al", 14.16, 0.02, -1.97], ["Al", 6.08, -10.15, 0.01], ["Al", 8.13, -8.17, 0.02], ["Al", 10.16, -6.09, -0.01], ["Al", 12.2, -4.02, -0.03], ["Al", 14.22, -2.03, 0.01], ["Al", 6.05, -12.2, 2.02], ["Al", 8.11, -10.2, 2.02], ["Al", 10.16, -8.14, 2.01], ["Al", 12.2, -6.02, 2.01], ["Al", 14.27, -4.03, 2.0], ["Al", 16.28, -2.02, 2.02], ["Al", 8.08, -12.21, 4.01], ["Al", 10.16, -10.19, 3.97], ["Al", 12.19, -8.11, 4.02], ["Al", 14.25, -6.06, 4.03], ["Al", 16.32, -4.06, 4.01], ["Al", 14.23, -8.12, 6.07], ["Al", 16.29, -6.1, 6.05], ["Al", 18.33, -4.05, 6.03], ["Al", 20.33, -8.12, 4.03], ["Al", 4.05, -4.05, -3.98], ["Al", 5.98, -2.05, -4.02], ["Al", 8.11, 0.08, -4.02], ["Al", 4.17, -6.09, -2.01], ["Al", 6.1, -4.1, -2.03], ["Al", 10.14, -0.02, -2.0], ["Al", 12.17, 2.0, -1.95], ["Al", 14.23, 4.09, -1.96], ["Al", 4.1, -8.13, 0.02], ["Al", 6.15, -6.11, -0.02], ["Al", 8.15, -4.1, -0.02], ["Al", 10.14, -2.05, -0.02], ["Al", 12.14, -0.04, 0.02], ["Al", 14.24, 2.04, 0.02], ["Al", 6.11, -8.13, 2.03], ["Al", 8.17, -6.17, 1.99], ["Al", 10.2, -4.06, 1.96], ["Al", 12.2, -2.03, 2.02], ["Al", 14.23, 0.01, 2.02], ["Al", 6.09, -10.16, 4.01], ["Al", 8.15, -8.17, 4.03], ["Al", 10.2, -6.12, 4.05], ["Al", 12.24, -4.05, 4.01], ["Al", 14.29, -2.03, 4.02], ["Al", 16.26, 0.01, 4.03], ["Al", 6.08, -12.18, 6.01], ["Al", 8.12, -10.2, 6.0], ["Al", 10.16, -8.18, 6.0], ["Al", 12.25, -6.1, 6.03], ["Al", 14.32, -4.07, 5.98], ["Al", 16.3, -2.05, 6.04], ["Al", 12.22, -8.12, 8.03], ["Al", 14.28, -6.1, 8.02], ["Al", 16.31, -4.07, 8.04], ["Al", 1.98, -3.97, -1.98], ["Al", 4.0, -2.02, -2.0], ["Al", 6.08, -0.01, -2.03], ["Al", 4.07, -4.06, -0.03], ["Al", 6.08, -2.07, -0.04], ["Al", 8.12, -0.02, -0.02], ["Al", 10.14, 2.0, 0.02], ["Al", 12.22, 4.03, 0.03], ["Al", 4.07, -6.08, 1.99], ["Al", 6.09, -4.1, 1.97], ["Al", 8.14, -2.01, 2.01], ["Al", 10.13, -0.04, 2.0], ["Al", 12.2, 1.98, 1.98], ["Al", 4.06, -8.12, 4.02], ["Al", 6.09, -6.13, 4.01], ["Al", 10.2, -2.04, 4.04], ["Al", 12.24, 0.01, 4.02], ["Al", 6.12, -8.13, 6.0], ["Al", 8.15, -6.13, 6.05], ["Al", 12.28, -2.02, 6.0], ["Al", 6.12, -10.14, 8.02], ["Al", 8.16, -8.17, 7.97], ["Al", 10.2, -6.2, 8.03], ["Al", 2.03, -1.99, 0.01], ["Al", 4.08, -0.04, -0.03], ["Al", 6.11, 1.99, -0.01], ["Al", 2.03, -4.06, 1.99], ["Al", 4.06, -2.07, 1.99], ["Al", 6.11, -0.06, 2.01], ["Al", 4.03, -4.09, 4.01], ["Al", 4.04, -6.11, 6.03], ["Al", 4.09, -8.13, 8.04], ["Al", 4.1, -10.16, 10.02], ["Zr", 18.29, -12.26, -1.94], ["Zr", 10.25, -8.08, -6.03], ["Zr", 12.22, -12.16, -0.18], ["Zr", 16.26, -8.05, 0.08], ["Zr", 14.29, -12.2, 2.16], ["Zr", 8.05, -4.09, -7.97], ["Zr", 6.09, -10.15, -4.0], ["Zr", 16.27, 0.03, -3.89], ["Zr", 16.29, -0.01, -0.06], ["Zr", 8.1, -2.07, -2.14], ["Zr", 8.13, -4.12, 3.97], ["Zr", 10.23, -4.05, 6.18]]}, "run_times": ["relaxations with the learned potential PET-MAD, and not DFT, 4 runs (208 atoms): 37 to 49 s each on 4 vCPUs (AMD EPYC, Intel Xeon).", "PBEsol relaxation, in VASP, 4 runs (208 atoms): 243 to 1,258 s each on 32 vCPUs (AMD EPYC, Intel Xeon).", "r²SCAN single point with optical matrix elements, in VASP, 6 runs (208 atoms): 614 to 2,422 s each on 32 vCPUs (AMD EPYC, Intel Xeon).", "PBEsol single point with optical matrix elements, in VASP, 6 runs (208 atoms): 307 to 1,198 s each on 32 vCPUs (AMD EPYC, Intel Xeon).", "LDA single point with optical matrix elements, in VASP, 6 runs (208 atoms): 200 to 1,300 s each on 32 vCPUs (AMD EPYC, Intel Xeon)."]}